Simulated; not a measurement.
{"step": "IrF6* → IrF5* + F*", "face": "IrAl(110)", "about": "Part of a network of reactions for the thermal atomic layer deposition of IrAl on itself. The slab was cut from the crystal at rev-vdW-DF2's lattice (a = 3.006 Å), and is 6.5 Å thick, with its lowest 50% of atoms held and Al and Ir outermost. In rev-vdW-DF2 it had the lowest surface energy, by only 1 to 3%, of 8 endings of 5 low-index faces that aren't polar, each in its smallest cell, at chemical potentials midway between those of the film's equilibria with its two neighbouring solids. In rev-vdW-DF2's tests of this slab with Cl, CO and an adatom, a finer k-mesh than the energies' moved an energy of adsorption by up to 0.04 eV (2.2%), a wider cell (where the site was the same) by 0.02 eV (1.0%), and more held layers by 0.08 eV (4.1%), where the percentages are of those energies' mean size.", "method": "Plane-wave PAW DFT in our DFT code. rev-vdW-DF2 made the structures and vibrations, from starts that learned potentials proposed, and r²SCAN+rVV10, optB88-vdW and RPBE are single points on those structures. optB88-vdW is close kin to rev-vdW-DF2, so their agreement shows little, and RPBE has no dispersion, so it binds large fragments too weakly. A star marks what is adsorbed. Each fragment is alone in its cell on a clean face, where a film that grows is crowded and rough. Energies are electronic, with no zero-point energy unless they say so. The slab is Al32Ir32, with its lowest 32 atoms held, in a cell of 1.02 nm² by 22.5 Å, with a dipole correction. Its k-mesh is 2×2 shifted for structures and 3×3 for energies, which are extrapolated from a Gaussian smearing of 0.2 eV. Each energy had a search for lower electronic states. rev-vdW-DF2's also tested for a magnet, and the other methods have spin only where it found one. Wavenumbers are with the slab held still, so by the reduced mass the stretch of a bond to one of its atoms is too low, by up to about half where that atom is much the lighter. Reactants and products are each at their lowest found, and apart, from runs that aren't among those timed here. For a metal complex that any cycle doses, a whole silane, H2, O2, O3 and N2O, that is only among the forms in which it lands from the gas. Free molecules and solids were relaxed in rev-vdW-DF2 too, in cells and meshes of their own, and each method has one cutoff for them and the slab. Atoms count as bonded within 1.22 times the sum of their covalent radii plus 0.1 Å, and hollows of different stacking aren't told apart.", "search": "The learned potential PET-MAD began 18 scans and 40 guesses with the bonds half made, and refined the lowest, which it also tried at 24 other places. Another learned potential climbed from 32 copies of the lowest tops. DFT tried 1 of the lowest paths, and a lower one may exist. Moves between sites and conformers are taken to be faster than the step. One calculator jumped between all these structures, which is the likely cause of any warning on its trajectory's energy.", "known_errors": ["Against 15 barriers of small molecules on Ru, Rh, Ir and NiAl, derived from measurements (three are those of functionals that match molecular beams, one of them RPBE), the mean absolute error was 0.41 eV (46% of the mean size) in rev-vdW-DF2, 0.50 (55%) in r²SCAN+rVV10, 0.35 (39%) in optB88-vdW and 0.16 (18%) in RPBE. On average rev-vdW-DF2 put the 7 from the gas 0.56 eV (77%) too low, the 5 splittings on the surface 0.29 eV (31%) too low and the 3 recombinations 0.28 eV (22%) too high. In rev-vdW-DF2, 29 differences between them of over 0.2 eV (0.87 on average) were 58% off, and 86% had the right sign. So rev-vdW-DF2 missed our pass mark (0.2 eV and 25%, with differences under 50% off and 85% right in sign). RPBE met it. Trends between faces are barely tested. No measured case had a halogen, a precursor or a large ligand, or was on Mo or a silicide.", "In all 26 whole reactions that were checked against tabulated enthalpies (of metal halides, carbonyls and RuO₄), all four methods put the way from the gaseous precursor to the film too far uphill, by a mean 1.6 to 1.9 eV a molecule (47% to 57% of the mean size). Their spread doesn't show this error, and how it's shared among the steps is unknown.", "A random 162 steps were searched again on PET-MAD alone, about three times as hard and from another seed. In rev-vdW-DF2 its top was over 0.1 eV lower (about 14% of a typical barrier) in 24, and that much higher in 11. Only 10 of the lower ones were converged saddles that lead to the products, and those were at most 0.5 eV lower.", "As a test of the program alone, VASP made r²SCAN+rVV10 single points on the same structures for 1099 steps of smaller fragments without spin. Its barriers differed from our DFT code's by a mean 0.004 eV (0.6% of their mean size), and by at most 0.03."], "outcome": "The top is a saddle that was converged on DFT's forces, with a negative curvature along its mode. DFT relaxations from its two sides gave the structures before and after it. Those could stop at 0.05 eV/Å, so either may be a shelf and no true minimum.", "top_above_the_reactants_eV": {"rev-vdW-DF2": 0.02, "r²SCAN+rVV10": 0.04, "optB88-vdW": 0.03, "RPBE": 0.0, "range": "0.04 eV, of values near zero (0.02 eV without RPBE)"}, "top_above_the_free_molecule_eV": {"rev-vdW-DF2": -4.17, "r²SCAN+rVV10": -4.51, "optB88-vdW": -4.67, "RPBE": -2.59, "range": "2.08 eV, 52% of their mean size (0.50 eV without RPBE)", "signs": "agree"}, "reaction_energy_eV": {"rev-vdW-DF2": -2.09, "r²SCAN+rVV10": -1.87, "optB88-vdW": -2.06, "RPBE": -2.32, "range": "0.45 eV, 22% of their mean size (0.22 eV without RPBE)", "signs": "agree"}, "rates": {"about": "By transition-state theory, at kT/h over the highest in free energy of the top and the two sides, with no tunnelling, diffusion or count of equivalent paths. Where two fragments meet, a constant is per site, and is to be multiplied by both coverages. The adsorbate's atoms vibrate harmonically on a rigid slab, with imaginary modes and those under 50 cm⁻¹ raised to that, which understates the entropy of what is loosely bound.", "°C": [200, 300, 400], "forward": {"rev-vdW-DF2_zero_point_change_to_the_top_eV": -0.01, "rev-vdW-DF2_prefactor_over_the_top_at_300_°C_per_s": "4.5e+12", "log10_rate_constant_per_s": {"rev-vdW-DF2": [12.5, 12.6, 12.6], "r²SCAN+rVV10": [12.3, 12.4, 12.5], "optB88-vdW": [12.5, 12.5, 12.6], "RPBE": [12.8, 12.8, 12.8], "range": [0.5, 0.4, 0.3], "range_without_RPBE": [0.2, 0.2, 0.1]}}, "backward": {"rev-vdW-DF2_zero_point_change_to_the_top_eV": 0.0, "rev-vdW-DF2_prefactor_over_the_top_at_300_°C_per_s": "1.3e+12", "log10_rate_constant_per_s": {"rev-vdW-DF2": [-10.4, -6.5, -3.7], "r²SCAN+rVV10": [-8.2, -4.7, -2.2], "optB88-vdW": [-10.2, -6.3, -3.6], "RPBE": [-12.7, -8.3, -5.3], "range": [4.5, 3.6, 3.1], "range_without_RPBE": [2.2, 1.8, 1.5]}}, "from_the_gas": {"about": "Of an ideal gas that is trapped at every collision, and then either leaves or takes this step, on 15 sites a nm².", "collisions_per_site_and_s_at_10_Pa": [4600.0, 4200.0, 3900.0], "log10_chance_per_collision": {"rev-vdW-DF2": [0.0, 0.0, 0.0], "r²SCAN+rVV10": [0.0, 0.0, 0.0], "optB88-vdW": [0.0, 0.0, 0.0], "RPBE": [0.0, 0.0, 0.0], "range": [0.0, 0.0, 0.0], "range_without_RPBE": [0.0, 0.0, 0.0]}}}, "in_rev-vdW-DF2": {"apart": {"IrF6*": "Ir to 1 Al and 1 Ir; F to 1 Al (×3); F to 1 Al and 1 Ir", "IrF5*": "Ir to 1 Ir; F to 1 Al (×4)", "F*": "F to 1 Al"}, "along_the_path": {"before": {"eV_against_the_top_on_the_structures_mesh": -0.02, "parting_Ir1–F5_Å": 2.24, "bonded": "Ir to 1 Al and 1 Ir; F to 1 Al (×3); F to 1 Al and 1 Ir"}, "top": {"eV_against_the_top_on_the_structures_mesh": 0.0, "parting_Ir1–F5_Å": 2.45, "bonded": "Ir to 1 Al and 1 Ir; F to 1 Al (×3); F to 1 Al and 1 Ir"}, "after": {"eV_against_the_top_on_the_structures_mesh": -2.16, "parting_Ir1–F5_Å": 4.39, "bonded": "Ir to 1 Al and 1 Ir; F to 1 Al (×4); F to 2 Al"}}, "at_the_top": {"bonds_to_the_slab_Å": {"Ir1–Ir(s)": [2.78], "Ir1–Al(s)": [3.01], "F3–Al(s)": [1.84], "F4–Al(s)": [1.82], "F5–Al(s)": [1.76], "F7–Al(s)": [1.84], "F7–Ir(s)": [2.31]}, "own_bonds_Å": {"Ir1–F2": 1.88, "Ir1–F3": 2.11, "Ir1–F4": 2.09, "Ir1–F6": 1.9, "Ir1–F7": 2.2}, "bader_charge_e": -2.56, "bader_charges_e": {"Ir1": 1.56, "F2": -0.5, "F3": -0.75, "F4": -0.74, "F5": -0.82, "F6": -0.5, "F7": -0.8}, "work_function_eV": {"clean": 5.22, "with_it": 6.18}, "d_band_centre_of_the_bonded_atoms_when_clean_eV": -1.69, "largest_move_of_a_slab_atom_Å": 1.42, "wavenumbers_cm-1": "98i 48 77 96 118 120 161 172 205 228 246 259 316 327 343 370 399 468 475 585 628", "structure_Å": "Ir1 0.00 0.00 2.40; F2 -1.34 -0.75 3.49; F3 -1.50 1.45 2.13; F4 1.75 -1.08 2.76; F5 -0.20 -2.37 1.81; F6 0.64 1.47 3.42; F7 1.74 0.81 1.33; Al(s) 2.63 -0.80 1.18; Ir(s) -0.71 -0.20 -0.28; Al(s) -1.60 2.17 0.44; Al(s) 0.29 -2.70 0.16; Ir(s) 0.93 2.20 -0.32"}}, "notes": ["IrF6* is taken as it lands from the gas, with no full bond from its Ir to the slab. A form with one may be much lower, and may be the one in which it lands on another face."], "doubts": ["Some of these results are doubtful; see the notes after them."], "notes_on_the_results": {"doubts": ["IrF6* moves an atom of the slab by 1.48 Å, so it doesn't simply lie on the face as that was cut.", "The top moves an atom of the slab by 1.42 Å, so it doesn't simply lie on the face as that was cut.", "On PET-MAD the molecule broke as it landed in 62 of 112 tries, so it probably also has a faster way to split than this one."]}, "run_times": ["a search for a fragment's poses with the learned potential PET-MAD (71 atoms): 830 s on 16 vCPUs (AMD EPYC).", "a search for a step's saddles with the learned potential PET-MAD (71 atoms): 1,566 s on 16 vCPUs (Intel Xeon).", "rev-vdW-DF2 search for a saddle and its ends in our DFT code, with the learned potential PET-MAD choosing the steps (71 atoms): 390 s on 16 vCPUs (AMD EPYC).", "rev-vdW-DF2 relaxation of a slab in our DFT code (64 atoms): 18 s on 16 vCPUs (AMD EPYC).", "rev-vdW-DF2 single point on a slab in our DFT code, with a search for lower electronic states, 3 runs (64 to 71 atoms): 18 to 856 s each on 16 vCPUs (AMD EPYC, Intel Xeon).", "r²SCAN+rVV10 single point on a slab in our DFT code, with a search for lower electronic states, 2 runs (64 to 71 atoms): 67 to 107 s each on 16 vCPUs (AMD EPYC).", "optB88-vdW single point on a slab in our DFT code, with a search for lower electronic states, 2 runs (64 to 71 atoms): 24 to 56 s each on 16 vCPUs (AMD EPYC).", "RPBE single point on a slab in our DFT code, with a search for lower electronic states, 2 runs (64 to 71 atoms): 18 to 24 s each on 16 vCPUs (AMD EPYC).", "searches for saddles and their ends with a learned potential, and not DFT (71 atoms): 30 s on one shared H100.", "rev-vdW-DF2 force constants of an adsorbate by finite differences in our DFT code, 2 runs (71 atoms): 148 to 249 s each on 16 vCPUs (AMD EPYC)."]}